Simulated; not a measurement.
{"material": "LaYO₃/BiIn₀.₅Y₀.₅O₃ on BiIn₀.₅Y₀.₅O₃(001)", "family": "junctions of perovskite oxides", "design": {"substrate": "BiIn0.5Y0.5O3", "face": "001", "first": "LaYO3", "second": "BiIn0.5Y0.5O3"}, "junction": "LaYO₃/BiIn₀.₅Y₀.₅O₃ on BiIn₀.₅Y₀.₅O₃(001)", "structure": "perovskite", "substrate": "BiIn₀.₅Y₀.₅O₃", "face": "(001)", "method": {"program": "dft", "version": "0.2.0 for most permittivities and relaxations of superlattices", "settings": "PAW at 520 eV. Each layer is relaxed in r²SCAN as a strained bulk crystal. Its band edges are those of a dielectric-dependent hybrid, which is PBE0 with its share of exact exchange set once to the inverse of the layer's electronic permittivity in r²SCAN. r²SCAN adds the shifts from a finer k-mesh and from spin–orbit coupling. The potentials at the atoms of an r²SCAN superlattice line up the two layers, whose middles are held while the interfaces relax, and the barriers are the mean of its two interfaces'."}, "check_against_measurements": {"summary": "The barrier for holes was compared with five measured junctions (Schafranek et al., 2011; Treske et al., 2015; Baniecki et al., 2017; Kim et al., 2019; Hoffmann et al., 2026), which are too few for a verdict. Two of the five are photoemission values that their authors think 0.3 and 0.4 eV too small, and two more junctions were left out since laboratories disagree. Its mean error was 0.58 eV in a value, more than the measured values' mean size of 0.34 eV, and 0.43 eV in a change between two junctions, which beats predicting no change (0.73 eV) only through one of the five. Two barriers calculated as 1.1 eV were measured as 0.16 and 0.30 eV, and one calculated as −0.54 eV as 0.15 eV. HSE06, which hadn't been chosen beforehand, did better on the same five, with 0.37 eV in a value and 0.16 eV in a change. The barrier for electrons did worse than predicting no change, with a mean error of 1.2 eV on six junctions, whose values were derived from valence offsets and gaps, or from tunnelling fits that their authors call underestimates (Kim et al., 2017 and 2019; Cho et al., 2021). Alloys and the gaps are unchecked.", "properties": {"barrier for holes": {"bar": "missed, with too few cases, an error in a change of 0.43 eV, against a bar of 0.35 and 0.73 for predicting no change, and an error in a value of 0.58 eV, against a bar of 0.17", "least_change_taken_as_resolved": "0.75 eV"}}, "failed": {"barrier for electrons": "an error in a change of 0.83 eV, against a bar of 0.13 and 0.27 for predicting no change"}}, "warnings": "An alloy is one small ordered cell, the interfaces are undoped, and the atoms don't vibrate. Whether a layer could be grown, or would relax its strain, separate or take another structure, is untested. Each bulk layer keeps a centre of inversion, so a ferroelectric is calculated unpolarised. The superlattice's free planes can polarise. In five junctions with a titanate, barring their moves in the plane changed the r²SCAN line-up by up to 0.05 eV. Relaxed in the DFT code's r²SCAN, eleven alloys' lattice constants lay from 0.1% below to 0.8% above the interpolated ones, so an alloy's strains can be out by that much. Two B cations in equal amounts are in rock-salt order, whose gap may be far from a random alloy's. The layers share an AO plane at one interface and a BO₂ plane at the other, and the barriers are the mean of the two. Those planes leave no charge even where the cations' valences differ, so any electron gas is left out.", "definitions": "The barrier for electrons is the second layer's conduction edge less the first's, and that for holes is the first's valence edge less the second's. Of the four methods, the last is the result, and the only one that the check against measurements speaks of. The substrate only sets the lattice in the plane. Strain is positive under tension, against a lattice that in an alloy is interpolated linearly between calculated ones.", "barriers_from_the_first_layer_into_the_second_eV": {"r²SCAN": {"electrons": -1.499, "holes": -0.281}, "HSE06": {"electrons": -1.876, "holes": -0.551}, "dielectric-dependent hybrid": {"electrons": -2.012, "holes": -0.785}, "that hybrid with spin–orbit coupling": {"electrons": -2.515, "holes": -0.754}}, "calculated_alignment": "straddling (type I)", "layers": [{"material": "LaYO₃", "is_an_ordered_model_of_an_alloy": false, "strains_along_the_cell_vectors_in_the_plane_percent": [-1.98, -1.98], "principal_strains_in_the_plane_percent": [-1.98, -1.98], "strain_along_the_growth_percent": 2.46, "mean_bonds_A": {"Y–O": 2.251}, "mean_B_O_B_angles_degrees": {"in the plane": 139.5, "across the plane": 139.0}, "electronic_permittivity_r2scan": 4.25, "share_of_exact_exchange": 0.235, "orbitals_of_the_edges_r2scan": {"valence": {"O 2p": 0.928, "Y 4p": 0.008, "La 5p": 0.026, "La 5d": 0.019, "La 4f": 0.008}, "conduction": {"O 2p": 0.02, "Y 4d": 0.373, "La 5d": 0.116, "La 4f": 0.49}}, "gap_eV": {"r²SCAN": 5.01, "HSE06": 6.296, "dielectric-dependent hybrid": 6.888, "that hybrid with spin–orbit coupling": 6.888}, "structure_before_relaxing_A": {"symbols": ["O", "O", "O", "O", "O", "O", "O", "O", "O", "O", "O", "O", "Y", "Y", "Y", "Y", "La", "La", "La", "La"], "cell": [[5.881, 0.0, 0.0], [0.0, 5.881, 0.0], [0.0, 0.0, 8.588614]], "positions": [[1.323225, 1.617275, -0.214697], [4.263725, 1.323225, 0.214697], [1.617275, 4.557775, -0.214697], [4.557775, 4.263725, 0.214697], [0.294075, 0.0, 2.147153], [2.646425, 2.9405, 2.147153], [1.323225, 1.617275, 4.509004], [4.263725, 1.323225, 4.07961], [1.617275, 4.557775, 4.509004], [4.557775, 4.263725, 4.07961], [-0.294075, 0.0, 6.44146], [3.234575, 2.9405, 6.44146], [0.0, 0.0, 0.0], [2.9405, 2.9405, 0.0], [0.0, 0.0, 4.294307], [2.9405, 2.9405, 4.294307], [2.9405, 0.0, 2.147153], [0.0, 2.9405, 2.147153], [2.9405, 0.0, 6.44146], [0.0, 2.9405, 6.44146]]}, "structure_after_relaxing_A": {"symbols": ["O", "O", "O", "O", "O", "O", "O", "O", "O", "O", "O", "O", "Y", "Y", "Y", "Y", "La", "La", "La", "La"], "cell": [[5.881, 0.0, 0.0], [0.0, 5.881, 0.0], [0.0, 0.0, 8.694633]], "positions": [[1.15813, 1.784263, 8.067281], [4.09863, 1.156237, 0.627352], [1.78237, 4.724763, 8.067281], [4.72287, 4.096737, 0.627352], [0.747833, 0.319392, 2.173658], [2.192667, 3.259892, 2.173658], [1.15813, 1.784263, 4.974668], [4.09863, 1.156237, 3.719965], [1.78237, 4.724763, 4.974668], [4.72287, 4.096737, 3.719965], [5.133167, -0.319392, 6.520975], [3.688333, 2.621108, 6.520975], [0.0, 0.0, 0.0], [2.9405, 2.9405, 0.0], [0.0, 0.0, 4.347317], [2.9405, 2.9405, 4.347317], [3.044797, -0.268352, 2.173658], [-0.104297, 2.672148, 2.173658], [2.836203, 0.268352, 6.520975], [0.104297, 3.208852, 6.520975]]}}, {"material": "BiIn₀.₅Y₀.₅O₃", "is_an_ordered_model_of_an_alloy": true, "strains_along_the_cell_vectors_in_the_plane_percent": [0.0, 0.0], "principal_strains_in_the_plane_percent": [0.0, 0.0], "strain_along_the_growth_percent": -0.41, "mean_bonds_A": {"In–O": 2.193, "Y–O": 2.27}, "mean_B_O_B_angles_degrees": {"in the plane": 138.1, "across the plane": 135.0}, "electronic_permittivity_r2scan": 5.5, "share_of_exact_exchange": 0.182, "orbitals_of_the_edges_r2scan": {"valence": {"O 2p": 0.74, "In 5p": 0.011, "Y 4d": 0.012, "Bi 6s": 0.202, "Bi 6p": 0.026}, "conduction": {"O 2s": 0.169, "O 2p": 0.143, "In 5s": 0.09, "Y 5s": 0.019, "Y 4d": 0.105, "Bi 6p": 0.472}}, "gap_eV": {"r²SCAN": 3.23, "HSE06": 3.869, "dielectric-dependent hybrid": 4.091, "that hybrid with spin–orbit coupling": 3.619}, "structure_before_relaxing_A": {"symbols": ["O", "O", "O", "O", "O", "O", "O", "O", "O", "O", "O", "O", "In", "Y", "Y", "In", "Bi", "Bi", "Bi", "Bi"], "cell": [[5.881, 0.0, 0.0], [0.0, 5.881, 0.0], [0.0, 0.0, 8.318]], "positions": [[1.323225, 1.617275, -0.207925], [4.263725, 1.323225, 0.207925], [1.617275, 4.557775, -0.207925], [4.557775, 4.263725, 0.207925], [0.294086, 0.0, 2.0795], [2.646414, 2.9405, 2.0795], [1.323225, 1.617275, 4.366925], [4.263725, 1.323225, 3.951075], [1.617275, 4.557775, 4.366925], [4.557775, 4.263725, 3.951075], [-0.294086, 0.0, 6.2385], [3.234586, 2.9405, 6.2385], [0.0, 0.0, 0.0], [2.9405, 2.9405, 0.0], [0.0, 0.0, 4.159], [2.9405, 2.9405, 4.159], [2.9405, 0.0, 2.0795], [0.0, 2.9405, 2.0795], [2.9405, 0.0, 6.2385], [0.0, 2.9405, 6.2385]]}, "structure_after_relaxing_A": {"symbols": ["O", "O", "O", "O", "O", "O", "O", "O", "O", "O", "O", "O", "In", "Y", "Y", "In", "Bi", "Bi", "Bi", "Bi"], "cell": [[5.881, 0.0, 0.0], [0.0, 5.881, 0.0], [-0.004148, 0.0, 8.283679]], "positions": [[0.97409, 1.859073, 7.788865], [4.018704, 1.061816, 0.560521], [1.858148, 4.819184, 7.723158], [4.902762, 4.021927, 0.494814], [0.820596, 0.249008, 2.031678], [2.11783, 3.189508, 2.110161], [1.076131, 1.878684, 4.70236], [3.916664, 1.081427, 3.647026], [1.960188, 4.799573, 4.636654], [4.800722, 4.002316, 3.581319], [5.056256, -0.249008, 6.252001], [3.759022, 2.691492, 6.173518], [0.0, -0.0, 0.0], [2.9405, 2.9405, 0.0], [-0.002074, -0.0, 4.14184], [2.938426, 2.9405, 4.14184], [2.989106, -0.202626, 2.094778], [-0.05068, 2.737874, 2.047061], [2.887746, 0.202626, 6.188901], [0.046533, 3.143126, 6.236618]]}}], "superlattice": {"thicknesses_A": {"BiIn₀.₅Y₀.₅O₃": 22.8, "LaYO₃": 28.3}, "atoms_held": [1, 3, 6, 8, 11, 14, 17, 20, 23, 26, 29, 31, 34, 36, 39, 42, 45, 48, 51, 53, 56, 59, 63, 66, 70, 73, 76, 79, 82, 85, 89, 92, 95, 98, 102, 105, 108, 111, 115, 118], "structure_before_relaxing_A": {"symbols": ["O", "O", "O", "O", "O", "O", "O", "O", "O", "O", "O", "O", "O", "O", "O", "O", "O", "O", "O", "O", "O", "O", "O", "O", "O", "O", "O", "O", "O", "O", "O", "O", "O", "In", "In", "In", "Y", "Y", "Y", "Y", "Y", "In", "In", "In", "Bi", "Bi", "Bi", "Bi", "Bi", "Bi", "Bi", "Bi", "Bi", "Bi", "Bi", "O", "O", "O", "O", "O", "O", "O", "O", "O", "O", "O", "O", "O", "O", "O", "O", "O", "O", "O", "O", "O", "O", "O", "O", "O", "O", "O", "O", "O", "O", "O", "O", "O", "O", "O", "O", "O", "O", "O", "Y", "Y", "Y", "Y", "Y", "Y", "Y", "Y", "Y", "Y", "Y", "Y", "Y", "La", "La", "La", "La", "La", "La", "La", "La", "La", "La", "La", "La", "La"], "cell": [[5.881, 0.0, 0.0], [0.0, 5.881, 0.0], [-0.011407, 0.0, 51.037674]], "positions": [[0.966831, 1.859073, 50.54286], [0.97409, 1.859073, 7.788865], [0.969942, 1.859073, 16.072544], [4.014556, 1.061816, 8.8442], [4.010408, 1.061816, 17.127879], [1.850889, 4.819184, 50.477153], [1.858148, 4.819184, 7.723158], [1.854, 4.819184, 16.006837], [4.898614, 4.021927, 8.778493], [4.894466, 4.021927, 17.062172], [0.820596, 0.249008, 2.031678], [0.816448, 0.249008, 10.315357], [0.8123, 0.249008, 18.599036], [2.11783, 3.189508, 2.110161], [2.113682, 3.189508, 10.39384], [2.109534, 3.189508, 18.677519], [1.076131, 1.878684, 4.70236], [1.071983, 1.878684, 12.986039], [1.067835, 1.878684, 21.269718], [3.916664, 1.081427, 3.647026], [3.912516, 1.081427, 11.930705], [3.908368, 1.081427, 20.214384], [1.960188, 4.799573, 4.636654], [1.95604, 4.799573, 12.920333], [1.951892, 4.799573, 21.204012], [4.800722, 4.002316, 3.581319], [4.796574, 4.002316, 11.864998], [4.792426, 4.002316, 20.148677], [5.056256, 5.631992, 6.252001], [5.052108, 5.631992, 14.53568], [3.759022, 2.691492, 6.173518], [3.754874, 2.691492, 14.457197], [3.750726, 2.691492, 22.740876], [-0.0, 0.0, -0.0], [5.876852, 0.0, 8.283679], [5.872704, 0.0, 16.567358], [2.936352, 2.9405, 8.283679], [2.932204, 2.9405, 16.567358], [5.878926, 0.0, 4.14184], [5.874778, 0.0, 12.425519], [5.87063, 0.0, 20.709198], [2.938426, 2.9405, 4.14184], [2.934278, 2.9405, 12.425519], [2.93013, 2.9405, 20.709198], [2.989106, 5.678374, 2.094778], [2.984958, 5.678374, 10.378457], [2.98081, 5.678374, 18.662136], [5.83032, 2.737874, 2.047061], [5.826172, 2.737874, 10.33074], [5.822024, 2.737874, 18.614419], [2.887746, 0.202626, 6.188901], [2.883598, 0.202626, 14.47258], [0.046533, 3.143126, 6.236618], [0.042385, 3.143126, 14.520297], [0.038237, 3.143126, 22.803976], [1.146723, 1.784263, 24.326423], [1.146723, 1.784263, 33.021056], [1.146723, 1.784263, 41.715689], [4.087223, 1.156237, 25.581127], [4.087223, 1.156237, 34.27576], [4.087223, 1.156237, 42.970393], [4.09863, 1.156237, 0.627352], [1.770963, 4.724763, 24.326423], [1.770963, 4.724763, 33.021056], [1.770963, 4.724763, 41.715689], [4.711463, 4.096737, 25.581127], [4.711463, 4.096737, 34.27576], [4.711463, 4.096737, 42.970393], [4.72287, 4.096737, 0.627352], [0.736426, 0.319392, 27.127433], [0.736426, 0.319392, 35.822066], [0.736426, 0.319392, 44.516699], [2.18126, 3.259892, 27.127433], [2.18126, 3.259892, 35.822066], [2.18126, 3.259892, 44.516699], [1.146723, 1.784263, 29.928443], [1.146723, 1.784263, 38.623076], [1.146723, 1.784263, 47.317709], [4.087223, 1.156237, 28.67374], [4.087223, 1.156237, 37.368373], [4.087223, 1.156237, 46.063006], [1.770963, 4.724763, 29.928443], [1.770963, 4.724763, 38.623076], [1.770963, 4.724763, 47.317709], [4.711463, 4.096737, 28.67374], [4.711463, 4.096737, 37.368373], [4.711463, 4.096737, 46.063006], [5.12176, 5.561608, 22.780117], [5.12176, 5.561608, 31.47475], [5.12176, 5.561608, 40.169383], [5.12176, 5.561608, 48.864016], [3.676926, 2.621108, 31.47475], [3.676926, 2.621108, 40.169383], [3.676926, 2.621108, 48.864016], [5.869593, 0.0, 24.953775], [5.869593, 0.0, 33.648408], [5.869593, 0.0, 42.343041], [2.929093, 2.9405, 24.953775], [2.929093, 2.9405, 33.648408], [2.929093, 2.9405, 42.343041], [2.9405, 2.9405, -0.0], [5.869593, 0.0, 29.301092], [5.869593, 0.0, 37.995725], [5.869593, 0.0, 46.690358], [2.929093, 2.9405, 29.301092], [2.929093, 2.9405, 37.995725], [2.929093, 2.9405, 46.690358], [3.03339, 5.612648, 27.127433], [3.03339, 5.612648, 35.822066], [3.03339, 5.612648, 44.516699], [5.765296, 2.672148, 27.127433], [5.765296, 2.672148, 35.822066], [5.765296, 2.672148, 44.516699], [2.824796, 0.268352, 22.780117], [2.824796, 0.268352, 31.47475], [2.824796, 0.268352, 40.169383], [2.824796, 0.268352, 48.864016], [0.09289, 3.208852, 31.47475], [0.09289, 3.208852, 40.169383], [0.09289, 3.208852, 48.864016]]}, "structure_after_relaxing_A": {"symbols": ["O", "O", "O", "O", "O", "O", "O", "O", "O", "O", "O", "O", "O", "O", "O", "O", "O", "O", "O", "O", "O", "O", "O", "O", "O", "O", "O", "O", "O", "O", "O", "O", "O", "In", "In", "In", "Y", "Y", "Y", "Y", "Y", "In", "In", "In", "Bi", "Bi", "Bi", "Bi", "Bi", "Bi", "Bi", "Bi", "Bi", "Bi", "Bi", "O", "O", "O", "O", "O", "O", "O", "O", "O", "O", "O", "O", "O", "O", "O", "O", "O", "O", "O", "O", "O", "O", "O", "O", "O", "O", "O", "O", "O", "O", "O", "O", "O", "O", "O", "O", "O", "O", "O", "Y", "Y", "Y", "Y", "Y", "Y", "Y", "Y", "Y", "Y", "Y", "Y", "Y", "La", "La", "La", "La", "La", "La", "La", "La", "La", "La", "La", "La", "La"], "cell": [[5.881, 0.0, 0.0], [0.0, 5.881, 0.0], [-0.011407, 0.0, 51.037674]], "positions": [[1.159579, 1.718489, 50.440518], [0.97409, 1.859073, 7.788865], [0.966279, 1.857558, 16.074308], [4.014556, 1.061816, 8.8442], [4.014568, 1.058264, 17.143112], [1.724864, 4.682033, 50.408369], [1.858148, 4.819184, 7.723158], [1.854101, 4.814709, 16.001679], [4.898614, 4.021927, 8.778493], [4.905656, 4.009238, 17.054347], [0.819227, 0.237948, 2.016256], [0.816448, 0.249008, 10.315357], [0.815824, 0.258257, 18.588254], [2.122052, 3.183535, 2.112713], [2.113682, 3.189508, 10.39384], [2.111609, 3.160339, 18.664344], [1.082538, 1.869558, 4.701179], [1.071983, 1.878684, 12.986039], [1.145999, 1.803733, 21.335425], [3.917567, 1.078032, 3.606247], [3.912516, 1.081427, 11.930705], [3.879896, 1.049126, 20.257797], [1.96186, 4.793057, 4.63521], [1.95604, 4.799573, 12.920333], [1.890654, 4.739738, 21.187593], [4.819754, 3.987312, 3.566079], [4.796574, 4.002316, 11.864998], [4.803504, 3.954613, 20.16525], [5.057046, 5.62916, 6.242791], [5.052108, 5.631992, 14.53568], [3.761878, 2.687327, 6.165621], [3.754874, 2.691492, 14.457197], [3.752319, 2.643791, 22.78316], [0.008717, 0.000663, -0.060561], [5.876852, 0.0, 8.283679], [5.872455, -0.006909, 16.564042], [2.936352, 2.9405, 8.283679], [2.934323, 2.937965, 16.566096], [5.881083, -0.001251, 4.124932], [5.874778, 0.0, 12.425519], [5.873283, -0.046501, 20.721531], [2.944667, 2.936318, 4.132874], [2.934278, 2.9405, 12.425519], [2.937903, 2.953764, 20.704681], [2.979596, 5.684404, 2.058741], [2.984958, 5.678374, 10.378457], [2.96752, 5.680565, 18.678376], [5.847229, 2.74574, 2.030968], [5.826172, 2.737874, 10.33074], [5.828604, 2.714808, 18.591199], [2.885009, 0.196551, 6.1847], [2.883598, 0.202626, 14.47258], [0.050661, 3.139722, 6.228043], [0.042385, 3.143126, 14.520297], [0.074757, 3.077946, 22.774641], [1.088097, 1.894169, 24.306528], [1.146723, 1.784263, 33.021056], [1.150682, 1.784753, 41.716224], [4.144178, 1.220158, 25.58272], [4.087223, 1.156237, 34.27576], [4.095556, 1.17139, 42.98937], [3.996628, 0.986546, 0.453388], [1.993789, 4.933903, 24.54675], [1.770963, 4.724763, 33.021056], [1.766104, 4.726024, 41.717558], [4.71691, 4.142149, 25.636585], [4.711463, 4.096737, 34.27576], [4.701052, 4.112478, 42.99004], [4.94507, 3.971272, 0.430622], [0.748662, 0.344401, 27.133008], [0.736426, 0.319392, 35.822066], [0.740044, 0.332427, 44.532879], [2.193744, 3.250489, 27.126415], [2.18126, 3.259892, 35.822066], [2.174276, 3.269452, 44.528941], [1.151969, 1.78947, 29.932811], [1.146723, 1.784263, 38.623076], [1.148282, 1.791217, 47.359087], [4.104428, 1.178868, 28.662784], [4.087223, 1.156237, 37.368373], [4.093481, 1.173812, 46.079782], [1.765713, 4.72626, 29.935983], [1.770963, 4.724763, 38.623076], [1.771015, 4.734849, 47.340683], [4.713235, 4.107878, 28.692386], [4.711463, 4.096737, 37.368373], [4.702116, 4.115887, 46.087414], [5.174635, 5.700564, 22.820959], [5.121048, 5.56839, 31.477869], [5.12176, 5.561608, 40.169383], [5.140252, 5.588473, 48.897738], [3.677743, 2.623304, 31.477308], [3.676926, 2.621108, 40.169383], [3.651597, 2.646919, 48.88622], [5.903721, -0.018627, 24.971493], [5.869593, 0.0, 33.648408], [5.871651, 0.006549, 42.352531], [2.947234, 2.986093, 24.996281], [2.929093, 2.9405, 33.648408], [2.92546, 2.945956, 42.351522], [2.951355, 2.945549, -0.026295], [5.870946, 0.007255, 29.306327], [5.869593, 0.0, 37.995725], [5.878609, 0.0148, 46.70889], [2.932392, 2.950207, 29.305817], [2.929093, 2.9405, 37.995725], [2.915284, 2.948685, 46.70419], [3.041187, 5.633406, 27.097996], [3.03339, 5.612648, 35.822066], [3.040424, 5.622471, 44.534866], [5.759521, 2.671353, 27.154346], [5.765296, 2.672148, 35.822066], [5.753044, 2.684786, 44.536105], [2.893856, 0.284037, 22.797107], [2.823295, 0.271424, 31.47731], [2.824796, 0.268352, 40.169383], [2.82047, 0.272399, 48.901915], [0.093453, 3.213026, 31.475298], [0.09289, 3.208852, 40.169383], [0.0859, 3.227131, 48.919469]]}}, "run_times": ["r²SCAN relaxation of a strained layer in the DFT code, 4 runs (20 atoms): 56 to 107 s each on 16 vCPUs (AMD EPYC, Intel Xeon).", "r²SCAN bands and permittivity of a strained layer in the DFT code, 2 runs (20 atoms): 58 to 128 s each on 16 vCPUs (AMD EPYC).", "r²SCAN, HSE06, dielectric-dependent hybrid and spin–orbit levels of a strained layer in the DFT code, 2 runs (20 atoms): 107 to 194 s each on 16 vCPUs (AMD EPYC, Intel Xeon).", "r²SCAN relaxation of the superlattice (120 atoms): 300 s on 16 vCPUs (Intel Xeon)."]}